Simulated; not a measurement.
{"material": "amorphous Si₀.₆Tb₀.₄O₁.₈ on monolayer WS₂", "family": "amorphous insulators on monolayer channels", "design": {"channel": "WS2", "host": "Si", "guest": "Tb", "share": 0.4, "nitrogen": 0}, "what": "one cell of amorphous Si₀.₆Tb₀.₄O₁.₈", "formula": "Tb16O72Si24", "method": "Quenched from the melt with the learned potential PET-MAD, which also gave the vibrations, and relaxed with its cell in r²SCAN (our DFT code). The gap with vibrations is from one snapshot, so its difference from the gap at rest is noisy. A gap is at Γ. It passes over one filled level for every 20 anions, and up to as many empty ones that are spread over fewer than ten atoms. The optical permittivity is from r²SCAN in VASP.", "check_against_measurements": {"summary": "This method failed its check, against 20 barriers for holes by photoemission on MoS₂ and WS₂ of one or more layers. A change of insulator was 1.31 eV off (root mean square), where 0.5 was allowed and predicting no change gives 1.28. The values were 1.0 eV off, and the worst, one each of TiO₂ and ZnO, 2.5 eV. Three changes of channel on silica were 0.95 eV off, against 0.57. Six conduction edges by internal photoemission were from 0.4 eV too low to 1.4 eV too high. These figures are from before hydrogen was tethered to the anions in the melt. The channel's gap, which the barrier for electrons subtracts, is unchecked, as are the density, the permittivity and the bonds.", "properties": {}}, "known_limit": "Where our DFT code holds a lanthanide's 4f shell in the core, it uses pslibrary's PAW files with an added f projector. That projector was set by agreement with VASP, so a repeat in VASP isn't wholly independent.", "caveats": ["The learned potential treated Tb as Y. DFT has Tb with its 4f shell in the core, so the edges leave out any 4f levels.", "By our own rule, a cell is partly crystallised if its cations' strongest Bragg peak is over half a perfect crystal's. Glassy ones have 0.15 to 0.4 of it, and some lie between.", "The hybrid's gaps of these glasses can miss those of real films by about 2 eV either way. Silica's is 9.9 eV against a measured 8.9 (Afanas'ev and Stesmans, 2000)."], "quench_ps": 13.8, "partly_crystallised": false, "density_g_cm3": 4.604, "optical_permittivity_zz": 2.764, "gap_ev": {"r2scan": 4.859, "hse06": 5.93, "dielectric_dependent_pbe0": 7.745, "dielectric_dependent_pbe0_with_vibrations": 7.281}, "cations": {"Si": {"anions_around": 4.0, "median_bond_angstrom": 1.625}, "Tb": {"anions_around": 6.562, "median_bond_angstrom": 2.351}}, "largest_force_left_ev_angstrom": 0.052, "structure_from_learned_potential": {"lattice_angstrom": [[11.656, 0.0, 0.0], [0.0, 11.656, 0.0], [0.0, 0.0, 11.656]], "sites_fractional": [["Tb", 0.4337, 0.8866, 0.8666], ["Si", 0.7653, 0.0775, 0.3637], ["O", 0.1527, 0.6792, 0.1471], ["Tb", 0.6581, 0.0515, 0.6979], ["O", 0.346, 0.0646, 0.9613], ["O", 0.3743, 0.6159, 0.4284], ["Tb", 0.1345, 0.2629, 0.2777], ["Tb", 0.7513, 0.8435, 0.496], ["Tb", 0.469, 0.4296, 0.0797], ["O", 0.0043, 0.0884, 0.5455], ["Si", 0.4498, 0.5416, 0.5156], ["O", 0.4132, 0.2023, 0.3873], ["O", 0.8404, 0.7911, 0.8177], ["O", 0.5486, 0.8583, 0.4795], ["O", 0.084, 0.4451, 0.9812], ["O", 0.9152, 0.0201, 0.0478], ["O", 0.8533, 0.186, 0.3526], ["O", 0.3238, 0.1753, 0.5982], ["O", 0.1972, 0.6821, 0.6201], ["Tb", 0.7192, 0.3271, 0.2853], ["O", 0.7111, 0.7198, 0.3598], ["O", 0.1469, 0.9905, 0.0266], ["O", 0.9529, 0.878, 0.4489], ["Tb", 0.232, 0.9484, 0.2994], ["O", 0.2506, 0.1307, 0.1728], ["Tb", 0.293, 0.618, 0.9956], ["O", 0.2425, 0.5426, 0.7828], ["O", 0.3987, 0.967, 0.1865], ["O", 0.7559, 0.2191, 0.6683], ["O", 0.0539, 0.9647, 0.26], ["O", 0.6539, 0.6637, 0.7877], ["Si", 0.6379, 0.8469, 0.0748], ["Tb", 0.9031, 0.2389, 0.5277], ["Si", 0.2247, 0.4194, 0.7161], ["O", 0.5135, 0.3407, 0.2611], ["O", 0.1321, 0.9023, 0.5909], ["Si", 0.4071, 0.2484, 0.6817], ["Si", 0.9792, 0.4504, 0.0738], ["O", 0.4143, 0.5849, 0.6472], ["Si", 0.324, 0.1286, 0.4681], ["Si", 0.0218, 0.7147, 0.1327], ["Tb", 0.5593, 0.5181, 0.8041], ["O", 0.6839, 0.8659, 0.677], ["O", 0.9538, 0.5898, 0.1117], ["O", 0.0123, 0.809, 0.0336], ["O", 0.5395, 0.2331, 0.6362], ["Si", 0.2096, 0.7969, 0.5415], ["O", 0.2855, 0.3741, 0.3072], ["O", 0.5408, 0.7894, 0.1677], ["Tb", 0.4994, 0.1204, 0.2028], ["Si", 0.181, 0.3473, 0.9457], ["O", 0.1555, 0.4335, 0.6005], ["O", 0.7944, 0.4868, 0.3353], ["O", 0.5655, 0.0782, 0.8806], ["Si", 0.0176, 0.9445, 0.9977], ["Si", 0.4451, 0.914, 0.5539], ["O", 0.7941, 0.6925, 0.6086], ["Si", 0.4565, 0.1516, 0.9256], ["Si", 0.8897, 0.9188, 0.7927], ["O", 0.9475, 0.7651, 0.246], ["Si", 0.7281, 0.3863, 0.0302], ["O", 0.1853, 0.7888, 0.4075], ["O", 0.7978, 0.0195, 0.8256], ["O", 0.3568, 0.3769, 0.6887], ["O", 0.0603, 0.3105, 0.4395], ["O", 0.8198, 0.959, 0.303], ["O", 0.7043, 0.3237, 0.4806], ["O", 0.1663, 0.3342, 0.8067], ["O", 0.3377, 0.7374, 0.8052], ["O", 0.9312, 0.4381, 0.5538], ["Si", 0.6622, 0.3052, 0.6122], ["Si", 0.4104, 0.3416, 0.356], ["O", 0.3622, 0.561, 0.161], ["O", 0.4572, 0.5597, 0.9475], ["O", 0.0095, 0.9412, 0.8577], ["O", 0.3812, 0.001, 0.4608], ["O", 0.8609, 0.4223, 0.0047], ["Si", 0.9473, 0.896, 0.3071], ["O", 0.4813, 0.2224, 0.0417], ["Si", 0.0071, 0.9547, 0.5594], ["Si", 0.7414, 0.7472, 0.728], ["O", 0.0957, 0.5351, 0.405], ["Si", 0.2274, 0.1023, 0.0391], ["O", 0.4762, 0.9726, 0.6751], ["Si", 0.3, 0.6488, 0.7083], ["O", 0.6385, 0.9857, 0.1084], ["O", 0.4041, 0.216, 0.8154], ["O", 0.3451, 0.8207, 0.5736], ["O", 0.7384, 0.04, 0.4967], ["Tb", 0.7625, 0.5289, 0.5125], ["O", 0.7335, 0.2574, 0.0885], ["O", 0.5818, 0.842, 0.949], ["Tb", 0.7812, 0.6291, 0.2127], ["O", 0.9121, 0.9185, 0.6545], ["O", 0.6536, 0.4326, 0.6613], ["O", 0.2075, 0.1148, 0.3991], ["O", 0.3539, 0.8045, 0.0289], ["Tb", 0.5218, 0.7202, 0.3573], ["O", 0.298, 0.4006, 0.991], ["O", 0.0119, 0.3684, 0.1779], ["Si", 0.4066, 0.8318, 0.1527], ["O", 0.6521, 0.1274, 0.3012], ["O", 0.3472, 0.7793, 0.266], ["Si", 0.0598, 0.44, 0.4954], ["O", 0.6773, 0.469, 0.1338], ["O", 0.7483, 0.7715, 0.0959], ["O", 0.6374, 0.3942, 0.9274], ["Tb", 0.752, 0.0858, 0.0021], ["O", 0.1621, 0.216, 0.99], ["O", 0.5775, 0.5831, 0.4874], ["Tb", 0.2364, 0.6073, 0.3033], ["O", 0.438, 0.4067, 0.4773]]}, "structure_after_r2scan": {"lattice_angstrom": [[11.687, 0.26, -0.106], [0.26, 11.766, -0.503], [-0.106, -0.503, 11.487]], "sites_fractional": [["Tb", 0.4348, 0.8807, 0.8526], ["Si", 0.7436, 0.0699, 0.3544], ["O", 0.1566, 0.6793, 0.1501], ["Tb", 0.668, 0.0487, 0.6978], ["O", 0.3454, 0.0647, 0.9524], ["O", 0.3703, 0.6195, 0.4287], ["Tb", 0.1387, 0.2803, 0.275], ["Tb", 0.7246, 0.8353, 0.4606], ["Tb", 0.465, 0.4247, 0.0718], ["O", 0.0064, 0.0927, 0.528], ["Si", 0.4535, 0.5614, 0.5222], ["O", 0.4073, 0.2169, 0.4043], ["O", 0.8715, 0.8005, 0.7894], ["O", 0.5275, 0.8364, 0.4606], ["O", 0.0523, 0.4205, 0.9506], ["O", 0.9272, 0.0326, 0.0709], ["O", 0.8241, 0.1792, 0.3621], ["O", 0.3258, 0.1789, 0.6087], ["O", 0.1951, 0.6898, 0.6179], ["Tb", 0.7013, 0.3284, 0.3058], ["O", 0.6916, 0.7128, 0.3152], ["O", 0.1551, 0.0048, 0.046], ["O", 0.9392, 0.8829, 0.4511], ["Tb", 0.2299, 0.94, 0.3095], ["O", 0.2685, 0.1705, 0.1592], ["Tb", 0.3015, 0.6335, 0.9955], ["O", 0.2349, 0.55, 0.7824], ["O", 0.3955, 0.9804, 0.1913], ["O", 0.7611, 0.2162, 0.6745], ["O", 0.0509, 0.9563, 0.2694], ["O", 0.7192, 0.6433, 0.7327], ["Si", 0.6401, 0.7775, 0.0373], ["Tb", 0.9006, 0.245, 0.5311], ["Si", 0.2309, 0.4221, 0.7125], ["O", 0.4984, 0.3414, 0.2729], ["O", 0.1158, 0.9049, 0.5991], ["Si", 0.414, 0.2536, 0.6924], ["Si", 0.9851, 0.46, 0.068], ["O", 0.4108, 0.603, 0.6535], ["Si", 0.3228, 0.1355, 0.4725], ["Si", 0.0266, 0.7208, 0.1267], ["Tb", 0.624, 0.5603, 0.8647], ["O", 0.6944, 0.8625, 0.6615], ["O", 0.9619, 0.6015, 0.086], ["O", 0.0265, 0.8195, 0.0381], ["O", 0.5447, 0.2334, 0.6452], ["Si", 0.2045, 0.8034, 0.5485], ["O", 0.2794, 0.3922, 0.3276], ["O", 0.5419, 0.7899, 0.145], ["Tb", 0.4638, 0.1461, 0.2149], ["Si", 0.1738, 0.3463, 0.9341], ["O", 0.1647, 0.431, 0.5917], ["O", 0.7933, 0.4778, 0.3564], ["O", 0.5609, 0.0517, 0.8908], ["Si", 0.0281, 0.9549, 0.0124], ["Si", 0.441, 0.9121, 0.5458], ["O", 0.8224, 0.7078, 0.5618], ["Si", 0.4584, 0.1425, 0.9271], ["Si", 0.8985, 0.9351, 0.7987], ["O", 0.9438, 0.7651, 0.2399], ["Si", 0.7247, 0.3741, 0.0569], ["O", 0.1876, 0.787, 0.4094], ["O", 0.7934, 0.0183, 0.8491], ["O", 0.3652, 0.3827, 0.6967], ["O", 0.0444, 0.3163, 0.4325], ["O", 0.8133, 0.9537, 0.2934], ["O", 0.6983, 0.3315, 0.5038], ["O", 0.1785, 0.3329, 0.7921], ["O", 0.3155, 0.7448, 0.8171], ["O", 0.9341, 0.4443, 0.5767], ["Si", 0.6626, 0.3083, 0.6363], ["Si", 0.4042, 0.3546, 0.3757], ["O", 0.3848, 0.5702, 0.1761], ["O", 0.4581, 0.5507, 0.9433], ["O", 0.0171, 0.9534, 0.8703], ["O", 0.3774, 0.0046, 0.4586], ["O", 0.8509, 0.4293, 0.0538], ["Si", 0.9426, 0.8958, 0.3094], ["O", 0.4834, 0.2201, 0.0459], ["Si", 0.996, 0.9665, 0.5597], ["Si", 0.7768, 0.7533, 0.6926], ["O", 0.0817, 0.5374, 0.4152], ["Si", 0.2315, 0.114, 0.032], ["O", 0.4882, 0.9737, 0.6668], ["Si", 0.2901, 0.6516, 0.7131], ["O", 0.7104, 0.8893, 0.0588], ["O", 0.4157, 0.2183, 0.8241], ["O", 0.3335, 0.8425, 0.5869], ["O", 0.7038, 0.0328, 0.4803], ["Tb", 0.7559, 0.528, 0.5517], ["O", 0.7394, 0.2507, 0.1072], ["O", 0.5709, 0.7717, 0.911], ["Tb", 0.7938, 0.5933, 0.215], ["O", 0.9053, 0.9696, 0.665], ["O", 0.6535, 0.4336, 0.7009], ["O", 0.2118, 0.1265, 0.391], ["O", 0.3556, 0.8199, 0.0218], ["Tb", 0.5065, 0.6828, 0.3136], ["O", 0.2754, 0.4148, 0.9995], ["O", 0.0485, 0.4092, 0.1767], ["Si", 0.4124, 0.8474, 0.1478], ["O", 0.6415, 0.1039, 0.2631], ["O", 0.3529, 0.7919, 0.2544], ["Si", 0.0522, 0.4446, 0.5022], ["O", 0.6581, 0.4554, 0.1625], ["O", 0.703, 0.6525, 0.0417], ["O", 0.6447, 0.3896, 0.9456], ["Tb", 0.7494, 0.0595, 0.0371], ["O", 0.1625, 0.2151, 0.9689], ["O", 0.5796, 0.5922, 0.4878], ["Tb", 0.2218, 0.5973, 0.3122], ["O", 0.4442, 0.423, 0.4944]]}, "run_times": ["r²SCAN and HSE06 on the channel in our DFT code, 2 runs (3 to 12 atoms): 22 to 28 s each on 16 vCPUs (AMD EPYC, Intel Xeon).", "melt, quench and vibrations of the glass with PET-MAD, 6 runs (112 atoms): 1,760 to 2,272 s each on 4 vCPUs (AMD EPYC, Intel Xeon).", "r²SCAN relaxation of the glass in our DFT code, 6 runs (112 atoms): 105 to 449 s each on 16 vCPUs (AMD EPYC, Intel Xeon).", "levels of the glass in our DFT code, once with HSE06 and twice with dielectric-dependent PBE0, 6 runs (112 atoms): 232 to 529 s each on 16 vCPUs (AMD EPYC, Intel Xeon).", "melt and quench of the film with PET-MAD, 16 runs (124 atoms): 1,040 to 4,933 s each on 4 vCPUs (AMD EPYC, Intel Xeon).", "relaxation of the sheet on the film with PET-MAD and D3, 16 runs (160 atoms): 317 to 821 s each on 4 vCPUs (AMD EPYC, Intel Xeon).", "r²SCAN+rVV10 relaxation of the stack in our DFT code, 16 runs (160 atoms): 62 to 259 s each on 16 vCPUs (AMD EPYC, Intel Xeon)."]}